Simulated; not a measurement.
{"formula": "Na3InF6", "space_group": "R-3", "property": "spin–orbit splittings at the band edges", "method": {"name": "r²SCAN with spin–orbit coupling", "program": "dft", "known_error": "In our tests on 11 semiconductors with no atom heavier than tellurium, r²SCAN's split-off energies were typically 5% under the measured ones (in Carrier and Wei, arXiv:cond-mat/0403409), while its gaps are usually too narrow, and its spin splittings have had only one test against measurement (Sakano et al., arXiv:1205.3005)."}, "notes": ["The bands, and so the gap, were made self-consistent with spin–orbit coupling, with no atom moved.", "The crystal has an inversion, which with time reversal keeps every level twofold, so no band's spins are split.", "Coordinates of k are in the reciprocal axes of the conventional cell.", "The remaining notes are on the crystal's structure and ground state.", "The gap of a halide in r²SCAN is typically 25 to 35% too narrow, by our tests."], "caution": "The crystal's structure or ground state is in some doubt; see the notes after the results.", "values": {"r²SCAN_gap_without_the_coupling_eV": 6.23, "r²SCAN_gap_with_the_coupling_eV": 6.23, "valence_top_at": "zone-boundary point k = (0.5, 0, 0.5)", "conduction_bottom_at": "Γ", "valence_spin_splitting_meV": 0, "valence_spin_splitting_coefficient_α_eV_Å": 0, "conduction_spin_splitting_meV": 0, "conduction_spin_splitting_coefficient_α_eV_Å": 0}, "structure": {"cell": {"a": 5.727, "c": 14.826}, "sites": [["Na", "3a", 0, 0, 0], ["Na", "6c", 0, 0, 0.2885], ["In", "3b", 0, 0, 0.5], ["F", "18f", 0.0352, 0.3956, 0.2536]], "relaxed_in": "r²SCAN", "starting_structure": "a calculated one from the Open Quantum Materials Database"}, "ground_state": {"method": "r²SCAN", "program": "dft", "energy_above_hull_meV_per_atom": 9, "magnetic_order": "none"}, "notes_on_the_results": {"notes": ["Without the coupling, neither edge is a threefold level that lies clear of the other bands, so no split-off energy is given.", "The remaining notes are on the crystal's structure and ground state.", "The crystal lies 9 meV per atom above another structure of this formula, one from the Materials Project in space group P2_1/c."]}, "run_times": {"this_property": ["r²SCAN+SOC single point with band energies (10 atoms, 4×4×4 k-mesh, with a search for the band edges over many further k-points): 3 s on 16 vCPUs (AMD EPYC)."]}}